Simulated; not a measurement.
{"formula": "SnTe", "space_group": "R3m", "property": "dielectric response", "method": {"name": "r²SCAN perturbation theory for the field, and r²SCAN+rVV10 finite displacements for the vibrations, at 0 K", "program": "dft", "known_error": "In our tests against measurements, in r²SCAN, electronic permittivities were typically 5% off (81 crystals)."}, "notes": ["The remaining notes are on the crystal's structure and ground state.", "The ground state's two gaps alone don't show whether spin–orbit coupling has inverted the bands.", "With spin–orbit coupling a gap in r²SCAN+rVV10 is usually too narrow, unless the bands are inverted, so it needn't be nearer the real one than the gap without."], "caution": "Some of these results are doubtful; see the notes after them.", "values": {"static_permittivity": null, "electronic_permittivity": null, "ionic_permittivity": null, "refractive_index": null, "principal_refractive_indices": null, "birefringence": null, "reflectance_below_the_gap": null, "electronic_polarisability_Å3_per_formula_unit": null, "static_permittivity_tensor": null, "electronic_permittivity_tensor": null, "born_charges_e": null, "infrared_active_frequencies_cm-1": null, "permittivity_that_each_adds": null, "other_optical_frequencies_cm-1": null, "highest_polar_longitudinal_frequency_cm-1": null}, "structure": {"cell": {"a": 4.469, "c": 11.078}, "sites": [["Sn", "3a", 0, 0, 0], ["Te", "3a", 0, 0, 0.4852]], "relaxed_in": "r²SCAN+rVV10", "starting_structure": "a calculated one from the Open Quantum Materials Database"}, "measured": ["The measured electronic permittivity is 45, for the crystal whose published structure has space group Fm-3m (quoted by Sihi and Pandey, arXiv:2008.05694, 2020)."], "ground_state": {"method": "r²SCAN+rVV10", "program": "dft", "energy_above_hull_meV_per_atom": 0, "magnetic_order": "none"}, "notes_on_the_results": {"notes": ["The numbers that follow are only as calculated, and are too unsure to count as results. In r²SCAN+rVV10 the least direct gap is only 0.24 eV, under our limit of 0.3 eV, below which the response to a field may not be converged.", "Electronic permittivity ε∞, with the ions held: 46.36 in the plane of a and b and 44.11 along c, with a mean of 45.61. Well below the gap and above the vibrations, the mean gives a refractive index of 6.754, and the birefringence is 0.168, with the lower index for a field along c. The least direct gap is only 0.24 eV in r²SCAN+rVV10, whose gaps are usually too narrow, so the electronic permittivity and the figures that grow with it may be too large. In our tests r²SCAN's ε∞ was 7% above measurement in GaAs, but 29% in Cu₂O, whose band edge has d states.", "Born charges in e, as means over directions: Sn +6.69, Te −6.69. For a shift and a field along c they are +6.19 and −6.19.", "Static permittivity, with the ions free and the cell held: 467 in the plane of a and b and 170 along c, with a mean of 368. Of the 323 that the ions add to the mean permittivity, 281 comes from the vibration at 38 cm⁻¹ (kinetic energy 52% Sn and 48% Te) and 41.9 from that at 62 cm⁻¹ (52% Sn and 48% Te). The polar vibrations' mean frequency, weighted by what each adds and taken over inverse squares, is 40 cm⁻¹.", "Optical vibrations at Γ, without the longitudinal shift, in cm⁻¹: 38* (×2), 62*. Those marked * are infrared-active. The lowest optical vibration's kinetic energy is 52% Sn and 48% Te, and the highest one's 52% Sn and 48% Te. With the field that a long polar wave brings, the highest frequency in any direction is 121 cm⁻¹.", "Spin–orbit coupling more than halves the gap in r²SCAN+rVV10, so these values, which leave it out, may be far off.", "The remaining notes are on the crystal's structure and ground state.", "In r²SCAN+rVV10, a gap as narrow as this crystal's is often half the real one, or less."]}, "run_times": {"this_property": ["r²SCAN+rVV10 finite-difference Γ-point phonons with their ground state, 2 runs (2 atoms): 13 s (9×9×9 k-mesh) and 22 s (13×13×13 k-mesh) on 16 vCPUs (AMD EPYC).", "r²SCAN DFPT permittivity and Born charges with their ground state (2 atoms, 9×9×9 k-mesh, 18×18×18 k-mesh for the density and further k-points of its own for the field's response): 2.7 min on 4 vCPUs (AMD EPYC).", "Together these used 20 vCPU-minutes."]}}